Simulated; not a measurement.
{"formula": "ZnS", "space_group": "F-43m", "property": "the optical frequencies, with the atoms that move in each", "method": {"name": "lattice dynamics at Γ, starting from the crystal as relaxed in OFR2", "program": "VASP 6.6.1", "run_in": "OFR2", "as_run": ["VASP calculated the vibrations at Γ from displacements in OFR2, for the relaxed crystal."], "in_general": "The harmonic frequencies at the zone centre of the primitive cell are calculated in the ground state's own method and magnetic order, for a metal or an insulator. They leave out the longitudinal shift, anharmonicity and the rest of the zone, so they can't show that a crystal is stable. Against 15 or more crystals' measurements, r²SCAN's and HSE06's highest frequency was typically 2 or 3% off, more if soft. Our DFT code gives the force constants, or VASP the forces on displaced atoms, from which our own scripts take them. The scripts impose the crystal's symmetry and the acoustic sum rule, and find the modes."}, "notes": ["VASP calculated the vibrations at Γ from displacements in OFR2, for the relaxed crystal."], "values": {"lowest_optical_vibration_at_Γ_in_cm⁻¹": 279, "highest_vibration_at_Γ_without_the_longitudinal_shift_in_cm⁻¹": 279}, "structure": {"cell": {"a": 5.357}, "sites": [["Zn", "4a", 0, 0, 0], ["S", "4c", 0.25, 0.25, 0.25]], "relaxed_in": "OFR2", "starting_structure": "a measured one from the Crystallography Open Database"}, "notes_on_the_results": {"notes": ["Optical vibrations at Γ in cm⁻¹: 279 (×3). Its kinetic energy is 67% S and 33% Zn. In a polar crystal these are the transverse frequencies.", "Each element's frequency in cm⁻¹, if one of its atoms moved in every primitive cell, all in step, with the other atoms held, as a root mean square over sites and directions: Zn 160 and S 228. That leaves out the forces between an atom and its own copies, the nearest 3.8 Å away, so an atom that moved alone could be far faster. The root mean square of all the frequencies at Γ, with the three acoustic ones as zero, is 197 cm⁻¹."]}, "run_times": {"this_calculation": ["VASP, OFR2 forces in one displaced cell for Γ phonons, 4 runs (2 atoms, 7×7×7 k-mesh): 16 to 21 s each on 16 vCPUs, summing to 71 s."]}}